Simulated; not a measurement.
{"formula": "CaMg5Sn6", "space_group": "C2/m", "property": "plasma frequency and Fermi velocity", "method": {"name": "r²SCAN", "program": "The DFT code and BoltzTraP2 26.3.1", "known_error": "In our tests on 28 metals, its plasma frequencies missed the measured ones by 13% in the median and were mostly too high, most of all in the magnets Fe and FeSn, at 1.7 and 2.6 times the measured."}, "notes": ["BoltzTraP2 interpolated the bands from 1412 irreducible k-points. The sums over the Fermi surface are at 300 K, without spin–orbit coupling. The plasma frequency is Drude's, unscreened. All electrons are taken to have one mean free path λ, which isn't calculated. Correlations that make electrons heavier are left out.", "The remaining notes are on the crystal's structure and ground state.", "r²SCAN puts grey tin, the reference for Sn, about 0.1 eV per atom too far below white tin, the metal (against the real difference in Mehl et al., arXiv:2010.07168). So a metal's formation energy can be about 0.1 eV too high for each Sn atom, as our fit to measured intermetallics also finds, with a wide scatter. That changes its energy above the hull only where elemental Sn is a competing phase."], "structure": {"cell": {"a": 9.311, "b": 10.719, "c": 6.183, "beta": 102.81}, "sites": [["Ca", "2a", 0, 0, 0], ["Mg", "2d", 0, 0.5, 0.5], ["Mg", "4g", 0, 0.3383, 0], ["Mg", "4h", 0, 0.1662, 0.5], ["Sn", "4i", 0.2541, 0, 0.7237], ["Sn", "8j", 0.2453, 0.3214, 0.7308]], "relaxed_in": "r²SCAN", "starting_structure": "a calculated one from the Alexandria database"}, "values": {"plasma_frequency_eV": 5.09, "rms_fermi_velocity_1e5_m_per_s": 9.73, "resistivity_times_mean_free_path_1e-16_ohm_m2": 19.8, "lowest_plasma_frequency_eV": 2.09, "highest_plasma_frequency_eV": 6.38, "resistivity_times_mean_free_path_along_best_axis_1e-16_ohm_m2": 12.7, "resistivity_times_mean_free_path_along_worst_axis_1e-16_ohm_m2": 86.1}, "ground_state": {"method": "r²SCAN", "program": "dft", "energy_above_hull_meV_per_atom": 123, "magnetic_order": "none"}, "notes_on_the_results": {"notes": ["The plasma frequency is 6.38 eV along b, 5.70 along c and 2.09 normal to the bc plane, with a root mean square of 5.09. On their own k-mesh, these sums have 0.26 states per eV and atom at the Fermi level.", "The resistivity times λ is 12.7 × 10⁻¹⁶ Ω m² along b, 16.2 along c and 86.1 normal to the bc plane, with a harmonic mean of 19.8.", "The remaining notes are on the crystal's structure and ground state.", "Another structure of this formula, one from Alexandria in space group Immm, lies 6 meV per atom below the crystal."]}, "run_times": {"this_property": ["r²SCAN single point with band energies, 7 runs (12 atoms, 196 k-points): from 15 s (bands at 320 k-points) to 57 s (bands at 1,412 k-points) on 16 vCPUs, summing to 3.8 min.", "BoltzTraP2, band interpolation and Boltzmann transport, 4 runs (12 atoms): from 6 s (5 bands, 84 irreducible k-points) to 15 s (6 bands, 1,412 irreducible k-points) on 4 vCPUs (Intel Xeon), summing to 43 s.", "Together these used 64 vCPU-minutes."]}}